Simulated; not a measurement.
{"reaction": "AuMe3(PMe3) + NH3 → AuMe2(NH2)(PMe3) + CH4", "what": "Exchange of Me in trimethyl(trimethylphosphine)gold with NH3, in the gas", "ligands": {"Me": "methyl", "PMe3": "trimethylphosphine", "NH2": "amido"}, "about": "Each species is calculated as one uncharged molecule in vacuum, in its lowest form found, whatever its form in a real solid, liquid or vapour. Molecules are chosen to fill series, and some have never been made.", "series": ["Exchange of Me in AuMe3(PMe3) with a co-reactant, in the gas"], "method": {"program": "The DFT code, in Gaussian basis sets, with all electrons and scalar relativity (X2C).", "structures": "Shapes, conformers and spins were searched with the learned potential OrbMol-v2. The lowest few of each spin were then relaxed in PBE0-D3(BJ), which also gave the harmonic vibrations. That used x2c-TZVPPall on C and H, and the energies' basis on other atoms.", "energies": "Single points on those structures, each with a search for lower electronic states, in x2c-TZVPPall (quadruple zeta from K on) with added diffuse functions, and with no counterpoise correction. Open shells are unrestricted, and so is a singlet where that lowers it. Each species has the spin that is lowest in ωB97M-V, which is the main method. ωB97M(2) is a double hybrid. Its second-order term can fail badly for a partly filled d shell, above all in the first row.", "CCSD(T)": "On restricted Hartree–Fock orbitals, in x2c-TZVPPall, plus MP2's change on going to x2c-QZVPPall with added diffuse functions. Hf to Hg instead have cc-pwCVTZ-PP and cc-pwCVQZ-PP, with core potentials. The valence is correlated, with any shells just under it, and the rest is frozen. It isn't extrapolated to a complete basis.", "thermal_terms": "An ideal gas at 1 bar, of rigid rotors with PBE0-D3(BJ)'s unscaled harmonic vibrations. The entropy of modes under about 100 cm⁻¹ is damped by Grimme's formula. Only one conformer counts, so entropies and free energies of floppy molecules are rough. All the methods share these terms, and the spin–orbit shift.", "charges_and_bond_orders": "Intrinsic charges and spin populations come from the DFT code's own form of intrinsic atomic orbitals, and bond orders are Wiberg–Mayer indices in similar orbitals.", "spin_orbit_coupling": "Its shift is that of self-consistent two-component PBE0, in a triple-zeta basis with spin–orbit core potentials on heavy atoms. A light degenerate radical has its first-order lowering instead, and a free F, Cl or Br atom has its hydride's shift plus that lowering (an atom's from the DFT code's built-in PBE atom)."}, "check_against_measurements": "This reaction counts as unchecked, as the check had too few cases like it. On 30 measured exchange enthalpies (nearly all the mean, per ligand, of replacing all of a centre's halides, methyls or hydrides with HF or water), ωB97M-V is off by a mean of 5 kJ/mol (11%), and passes the marks that were set beforehand.", "check_of_the_search": "Of 139 random reactions that were searched again, with 2.5 times the effort and other random starts, 0 of 263 species and 2 of 32 saddles came out over 4 kJ/mol lower. The largest fall in a barrier was 41 kJ/mol (13%). The reaction enthalpies moved by a mean of 0.1 kJ/mol (0.04%). That leaves out 1 whose repeat hadn't ended.", "products_less_reactants": {"enthalpy_at_298_K_kJ_per_mol": {"ωB97M-V": -5.3, "PBE0-D3(BJ)": -6.0, "r²SCAN-D4": -12.9, "ωB97M(2)": -7.3, "CCSD(T)": -6.9}, "agreement": "The 5 values agree on its sign. They span 8 kJ/mol, or 143% of ωB97M-V's.", "its_parts_kJ_per_mol": {"ωB97M-V electronic energy": -4.5, "spin–orbit shift": 0.3, "PBE0-D3(BJ) zero-point energy": -1.1, "heating to 298 K": -0.1}, "PBE0-D3(BJ)_entropy_at_298_K_J_per_mol_K": -1, "ωB97M-V_Gibbs_energy_at_1_bar_kJ_per_mol": {"298 K": -5, "500 K": -5, "700 K": -4}, "D3(BJ)_dispersion's_part_of_PBE0's_value_kJ_per_mol": 2.1}, "barrier": {"path": "One step, in the reactant's spin, in which one molecule of the co-reactant binds to the centre, and passes a hydrogen to the leaving ligand's donor atom. No other mechanism was searched, and one may be faster. Any complex of the two reactants isn't calculated here. Where a Lewis acid meets a base such as NH3 or H2O, the barrier from their complex can be higher by 100 kJ/mol or more.", "search": "It's the lowest found in 24 tries with the learned potential OrbMol-v2, refined in PBE0-D3(BJ). Only the potential's own saddle, which lies close by, was followed downhill to both sides.", "check_against_measurements": "This kind of step is unchecked, as the check had no such case. A check on 9 measured activation energies (of β-hydride elimination from alkyls of B, Al and Ga, and of the decay of SiH4, Si2H6 and GeH4) missed its marks, as only 5 gave a saddle in PBE0. With ωB97M-V added for such saddles, 9 of the same cases give one, and ωB97M-V is off by a mean of 10 kJ/mol (6.3%), and most on Si2H6, whose saddle lies under its products. Its changes between like molecules are 83% off, and too few are clear for a verdict.", "from_the_separate_reactants_to_the_saddle_without_tunnelling": {"enthalpy_at_298_K_kJ_per_mol": {"ωB97M-V": 169.7, "PBE0-D3(BJ)": 165.6, "r²SCAN-D4": 163.0, "ωB97M(2)": 173.3, "CCSD(T)": 176.6}, "agreement": "The 5 values agree on its sign. They span 14 kJ/mol, or 8% of ωB97M-V's.", "its_parts_kJ_per_mol": {"ωB97M-V electronic energy": 170.9, "spin–orbit shift": 1.2, "PBE0-D3(BJ) zero-point energy": 1.0, "heating to 298 K": -3.4}, "PBE0-D3(BJ)_entropy_at_298_K_J_per_mol_K": -146, "ωB97M-V_Gibbs_energy_at_1_bar_kJ_per_mol": {"298 K": 213, "500 K": 243, "700 K": 271}, "D3(BJ)_dispersion's_part_of_PBE0's_value_kJ_per_mol": -15.5}, "saddle_in_PBE0-D3(BJ)": {"imaginary_wavenumber_cm⁻¹": 183, "breaking": [{"bond": "N–H", "length_Å": 1.043, "order": 0.75}, {"bond": "Au–C", "length_Å": 2.799, "order": 0.14}], "forming": [{"bond": "C–H", "length_Å": 1.999, "order": 0.13}, {"bond": "Au–N", "length_Å": 2.233, "order": 0.25}], "moving_hydrogen's_intrinsic_charge_e": 0.31, "centre's_intrinsic_charge_e": 0.97, "atoms_Å": "Au 0.000 0.000 0.000; C -1.428 1.267 2.047; H -2.020 0.840 2.870; H -1.917 2.214 1.773; H -0.457 1.552 2.471; C 0.460 1.607 -1.215; H -0.166 2.448 -0.911; H 0.241 1.340 -2.251; H 1.505 1.899 -1.141; C 2.023 -0.237 0.261; H 2.376 0.601 0.862; H 2.268 -1.169 0.770; H 2.523 -0.222 -0.705; C 0.230 -3.375 1.049; P -0.474 -1.748 1.481; C -2.226 -2.144 1.740; C 0.183 -1.442 3.138; H 1.309 -3.285 0.924; H 0.022 -4.119 1.821; H -0.193 -3.712 0.102; H -2.665 -2.502 0.807; H -2.737 -1.238 2.060; H -2.334 -2.924 2.497; H -0.014 -2.290 3.796; H -0.282 -0.539 3.531; H 1.259 -1.279 3.072; N -2.132 0.263 -0.612; H -2.277 0.657 0.343; H -2.733 -0.525 -0.813; H -2.260 0.973 -1.321"}}, "rates": {"method": "Transition-state theory for this one path, with no tunnelling or recrossing, for a free precursor molecule in 100 Pa of the co-reactant. It's capped where the step or its reverse would outrun the collisions of hard spheres 5 Å across. Where the two bind by over about 90 kJ/mol, most of the precursor can be held as their complex, and reacts more slowly than this. It's the forward rate alone, in the high-pressure limit, so a small molecule at a reactor's pressure can be far slower, and a surface far faster. The rates aren't checked against measurements, and an error of 10 kJ/mol changes one 8-fold at 300 °C. The methods share their entropies, whose error can be tenfold too, and isn't in the spread.", "200 °C": {"log10_of_the_rate_per_s": {"ωB97M-V": -16.4, "PBE0-D3(BJ)": -15.9, "r²SCAN-D4": -15.6, "ωB97M(2)": -16.8, "CCSD(T)": -17.1}, "spread_across_methods_in_powers_of_ten": 1.5, "in_ωB97M-V": {"set_by": "the saddle", "ΔH_kJ_per_mol": 171, "log10_of_the_prefactor_of_exp(−ΔH/RT)_per_s": 2.5}}, "300 °C": {"log10_of_the_rate_per_s": {"ωB97M-V": -13.0, "PBE0-D3(BJ)": -12.6, "r²SCAN-D4": -12.4, "ωB97M(2)": -13.3, "CCSD(T)": -13.6}, "spread_across_methods_in_powers_of_ten": 1.2, "in_ωB97M-V": {"set_by": "the saddle", "ΔH_kJ_per_mol": 172, "log10_of_the_prefactor_of_exp(−ΔH/RT)_per_s": 2.6}}, "400 °C": {"log10_of_the_rate_per_s": {"ωB97M-V": -10.6, "PBE0-D3(BJ)": -10.3, "r²SCAN-D4": -10.1, "ωB97M(2)": -10.9, "CCSD(T)": -11.2}, "spread_across_methods_in_powers_of_ten": 1.1, "in_ωB97M-V": {"set_by": "the saddle", "ΔH_kJ_per_mol": 173, "log10_of_the_prefactor_of_exp(−ΔH/RT)_per_s": 2.8}}}, "species": [{"species": "AuMe3(PMe3)", "name": "trimethyl(trimethylphosphine)gold", "formula": "C6H18AuP", "spin": "singlet", "spins_tried": ["singlet", "triplet"], "starts_relaxed": {"by the learned potential": 46, "by DFT, until clearly higher": 4}, "in_PBE0-D3(BJ)": {"bonds_to_the_centre": [{"ligand": "Me", "count": 2, "distances_Å": {"Au–C": 2.111}, "bond_order": 0.48, "relaxed_force_constant_N_per_m": 207, "ligand's_intrinsic_charge_e": -0.45}, {"ligand": "Me", "count": 1, "distances_Å": {"Au–C": 2.063}, "bond_order": 0.58, "relaxed_force_constant_N_per_m": 241, "ligand's_intrinsic_charge_e": -0.32}, {"ligand": "PMe3", "count": 1, "distances_Å": {"Au–P": 2.329}, "bond_order": 0.39, "relaxed_force_constant_N_per_m": 162, "ligand's_intrinsic_charge_e": 0.3}], "angles_degrees": {"C–Au–C": [88, 176], "C–Au–P": [90, 93, 179]}, "centre's_charge_e": {"intrinsic": 0.91, "Bader": 0.32}, "dipole_moment_D": 5.49, "highest_filled_level_eV": -6.14, "orbital_gap_eV": 5.65, "zero_point_energy_kJ_per_mol": 587.7, "entropy_at_298_K_J_per_mol_K": 509, "strongest_harmonic_infrared_bands_[cm⁻¹,km/mol]": [[974, 142], [3026, 108], [3046, 54], [3102, 74], [3134, 55]], "atoms_Å": "Au 0.000 0.000 0.000; C -1.394 1.104 1.138; H -1.869 0.567 1.964; H -2.185 1.461 0.473; H -0.894 1.980 1.555; C 0.377 1.717 -1.080; H -0.239 2.550 -0.744; H 0.181 1.518 -2.135; H 1.432 1.975 -0.970; C 1.418 -0.986 -1.205; H 2.241 -1.380 -0.601; H 0.968 -1.827 -1.741; H 1.841 -0.304 -1.944; C 0.388 -3.449 0.809; P -0.462 -1.908 1.252; C -2.216 -2.377 1.227; C -0.081 -1.709 3.015; H 1.466 -3.299 0.870; H 0.095 -4.264 1.473; H 0.145 -3.713 -0.220; H -2.503 -2.630 0.206; H -2.818 -1.529 1.551; H -2.406 -3.232 1.878; H -0.369 -2.594 3.586; H -0.611 -0.837 3.399; H 0.989 -1.537 3.132"}}, {"species": "NH3", "name": "ammonia", "formula": "H3N", "smiles": "N", "spin": "singlet"}, {"species": "AuMe2(NH2)(PMe3)", "name": "amidodimethyl(trimethylphosphine)gold", "formula": "C5H17AuNP", "spin": "singlet", "spins_tried": ["singlet", "triplet"], "starts_relaxed": {"by the learned potential": 54, "by DFT, until clearly higher": 7}, "in_PBE0-D3(BJ)": {"bonds_to_the_centre": [{"ligand": "Me", "count": 1, "distances_Å": {"Au–C": 2.072}, "bond_order": 0.57, "relaxed_force_constant_N_per_m": 235, "ligand's_intrinsic_charge_e": -0.38}, {"ligand": "Me", "count": 1, "distances_Å": {"Au–C": 2.057}, "bond_order": 0.59, "relaxed_force_constant_N_per_m": 242, "ligand's_intrinsic_charge_e": -0.33}, {"ligand": "NH2", "count": 1, "distances_Å": {"Au–N": 2.087}, "bond_order": 0.43, "relaxed_force_constant_N_per_m": 183, "ligand's_intrinsic_charge_e": -0.54}, {"ligand": "PMe3", "count": 1, "distances_Å": {"Au–P": 2.348}, "bond_order": 0.38, "relaxed_force_constant_N_per_m": 153, "ligand's_intrinsic_charge_e": 0.31}], "angles_degrees": {"C–Au–C": [88], "C–Au–N": [94, 177], "C–Au–P": [95, 176], "N–Au–P": [83]}, "centre's_charge_e": {"intrinsic": 0.94, "Bader": 0.43}, "dipole_moment_D": 4.31, "highest_filled_level_eV": -5.86, "orbital_gap_eV": 5.41, "zero_point_energy_kJ_per_mol": 559.8, "entropy_at_298_K_J_per_mol_K": 514, "strongest_harmonic_infrared_bands_[cm⁻¹,km/mol]": [[509, 66], [965, 64], [977, 138], [3045, 66], [3145, 46]], "atoms_Å": "Au 0.000 0.000 0.000; C 0.443 -0.620 -1.927; H 1.126 0.067 -2.423; H 0.903 -1.611 -1.909; H -0.472 -0.684 -2.522; C 1.162 1.665 -0.332; H 2.184 1.353 -0.554; H 0.775 2.214 -1.191; H 1.164 2.311 0.546; N -0.539 0.586 1.930; H -0.544 1.601 1.945; H 0.236 0.345 2.543; C -0.960 -2.641 2.045; P -1.399 -1.821 0.491; C -3.088 -1.234 0.768; C -1.560 -3.173 -0.709; H -0.924 -1.873 2.818; H -1.698 -3.400 2.312; H 0.021 -3.106 1.954; H -3.489 -0.818 -0.157; H -3.739 -2.038 1.117; H -3.023 -0.444 1.516; H -1.892 -2.770 -1.666; H -0.588 -3.642 -0.861; H -2.273 -3.924 -0.366"}}, {"species": "CH4", "name": "methane", "formula": "CH4", "smiles": "C", "spin": "singlet"}], "run_times": ["search over shapes, conformers and spins, with the learned potential OrbMol-v2, 4 runs (4 to 26 atoms): 11 to 289 s each on 4 vCPUs (AMD EPYC).", "PBE0-D3(BJ) relaxations and vibrations, in the DFT code, 2 runs (25 to 26 atoms): 419 to 616 s each on 16 vCPUs (AMD EPYC).", "single points in four functionals, with PBE0's charges and bond orders, in the DFT code, 3 runs (25 to 30 atoms): 160 to 191 s each on 16 vCPUs (AMD EPYC).", "PBE0-D3(BJ) relaxations and vibrations, in the DFT code, 2 runs (4 to 5 atoms): 7 s each on 4 vCPUs (AMD EPYC).", "single points in four functionals, with PBE0's charges and bond orders, in the DFT code, 2 runs (4 to 5 atoms): 14 to 15 s each on 4 vCPUs (AMD EPYC).", "PBE0 single points without and with spin–orbit coupling, in the DFT code, 3 runs (25 to 30 atoms): 16 to 35 s each on 8 vCPUs (AMD EPYC, Intel Xeon).", "CCSD(T) in a triple-zeta basis, and MP2 in a quadruple-zeta one, in the DFT code, 3 runs (25 to 30 atoms): 31 to 64 s each on one H200.", "PBE0 single points without and with spin–orbit coupling, in the DFT code, 2 runs (4 to 5 atoms): 3 s each on 4 vCPUs (AMD EPYC).", "CCSD(T) in a triple-zeta basis, and MP2 in a quadruple-zeta one, in the DFT code, 2 runs (4 to 5 atoms): 3 to 5 s each on 4 vCPUs (AMD EPYC).", "search for the saddle point, with the learned potential OrbMol-v2 (30 atoms): 868 s on 4 vCPUs (AMD EPYC).", "PBE0-D3(BJ) saddle search and vibrations, in the DFT code (30 atoms): 204 s on 16 vCPUs (AMD EPYC)."]}